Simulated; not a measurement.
{"formula": "C14H8CdN4O4", "space_group": "P2_1/c", "property": "electric field gradients and quadrupole couplings", "method": {"name": "r²SCAN+rVV10", "program": "dft", "known_error": "In our tests on 74 crystals, 83 quadrupole couplings of various elements lay typically 10% from the measured ones, and within 25% four times in five, though small ones can be far off."}, "notes": ["The gradients are for atoms at rest. Vzz is the tensor's principal value of largest size. A coupling is the size of eQVzz/h, for the isotope's tabulated quadrupole moment Q (Stone, IAEA, INDC(NDS)-0833, 2021). A site's number counts its element's sites in the structure's order.", "Our tests had no ²H, and no ¹⁴N in a molecule. Where water or a CH₃, NH₃ or NH₄ group turns, a measured coupling is an average, and can be far smaller.", "The remaining notes are on the crystal's structure and ground state.", "The gap in r²SCAN+rVV10 is typically 20 to 30% too narrow, by our tests."], "caution": "Some of these results are doubtful; see the notes after them.", "structure": {"cell": {"a": 4.69, "b": 13.343, "c": 10.116, "beta": 99.77}, "sites": [["Cd", "2a", 0, 0, 0], ["C", "4e", 0.0433, 0.1879, 0.6513], ["C", "4e", 0.0283, 0.7133, 0.3498], ["C", "4e", 0.2829, 0.2286, 0.0162], ["C", "4e", 0.3744, 0.0883, 0.5339], ["C", "4e", 0.4157, 0.072, 0.4028], ["C", "4e", 0.4371, 0.0315, 0.7788], ["C", "4e", 0.4593, 0.0162, 0.6328], ["O", "4e", 0.2245, 0.5093, 0.3168], ["O", "4e", 0.3665, 0.5815, 0.651], ["N", "4e", 0.1231, 0.1617, 0.0662], ["N", "4e", 0.2422, 0.1786, 0.5656], ["H", "4e", 0.0324, 0.6249, 0.7978], ["H", "4e", 0.1767, 0.6753, 0.2967], ["H", "4e", 0.3391, 0.1271, 0.3262], ["H", "4e", 0.4326, 0.2123, 0.9489]], "relaxed_in": "r²SCAN+rVV10", "starting_structure": "a measured one from the Crystallography Open Database"}, "values": {"sites": {"Cd": {"Vzz_1e21_V_per_m2": -8.93, "asymmetry": 0.93}, "C1": {"Vzz_1e21_V_per_m2": -2.84, "asymmetry": 0.51}, "C2": {"Vzz_1e21_V_per_m2": -2.31, "asymmetry": 0.09}, "C3": {"Vzz_1e21_V_per_m2": -2.29, "asymmetry": 0.2}, "C4": {"Vzz_1e21_V_per_m2": -2.65, "asymmetry": 0.49}, "C5": {"Vzz_1e21_V_per_m2": 2.36, "asymmetry": 0.17}, "C6": {"Vzz_1e21_V_per_m2": 3.64, "asymmetry": 0.14}, "C7": {"Vzz_1e21_V_per_m2": 2.3, "asymmetry": 0.23}, "O1": {"Vzz_1e21_V_per_m2": -12.3, "asymmetry": 0.59, "isotope": "17O", "quadrupole_coupling_size_MHz": 7.59, "highest_NQR_line_MHz": 2.15}, "O2": {"Vzz_1e21_V_per_m2": -13.9, "asymmetry": 0.38, "isotope": "17O", "quadrupole_coupling_size_MHz": 8.63, "highest_NQR_line_MHz": 2.52}, "N1": {"Vzz_1e21_V_per_m2": -5.48, "asymmetry": 0.33, "Vzz_axis": "at 52° to its shortest bond (to C)", "isotope": "14N", "quadrupole_coupling_size_MHz": 2.71, "highest_NQR_line_MHz": 2.26}, "N2": {"Vzz_1e21_V_per_m2": -5.04, "asymmetry": 0.2, "Vzz_axis": "at 89° to its shortest bond (to C)", "isotope": "14N", "quadrupole_coupling_size_MHz": 2.49, "highest_NQR_line_MHz": 2.0}, "H1": {"Vzz_1e21_V_per_m2": 2.82, "asymmetry": 0.08, "isotope": "2H", "quadrupole_coupling_size_MHz": 0.195, "highest_NQR_line_MHz": 0.15}, "H2": {"Vzz_1e21_V_per_m2": 2.96, "asymmetry": 0.06, "isotope": "2H", "quadrupole_coupling_size_MHz": 0.205, "highest_NQR_line_MHz": 0.157}, "H3": {"Vzz_1e21_V_per_m2": 2.82, "asymmetry": 0.09, "isotope": "2H", "quadrupole_coupling_size_MHz": 0.195, "highest_NQR_line_MHz": 0.15}, "H4": {"Vzz_1e21_V_per_m2": 2.8, "asymmetry": 0.1, "isotope": "2H", "quadrupole_coupling_size_MHz": 0.193, "highest_NQR_line_MHz": 0.15}}}, "ground_state": {"method": "r²SCAN+rVV10", "program": "dft", "energy_above_hull_meV_per_atom": 215, "magnetic_order": "none"}, "notes_on_the_results": {"notes": ["By Löwdin's projections, N1's p orbital along the axis of Vzz holds 1.56 electrons, and the two across it 1.22 each on average; N2's p orbital along the axis of Vzz holds 1.46 electrons, and the two across it 1.20 each on average. These counts move charge from anions to cations, so they compare only between sites with like neighbours, and to about 0.03 electron. In our tests such counts followed large changes of a gradient, but not always those of about 10%.", "Where the asymmetry is near 1, Vzz's sign and axis say little."]}, "run_times": {"this_property": ["r²SCAN+rVV10 single point with electric field gradients (62 atoms, 64 k-points): 26 s on 16 vCPUs (AMD EPYC).", "r²SCAN+rVV10 single point (62 atoms, 64 k-points): 36 s on 16 vCPUs (AMD EPYC).", "Together these used 17 vCPU-minutes."]}}